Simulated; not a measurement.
{"formula": "(NH4)2Mg3(SO4)3(OH)2·2H2O", "space_group": "Cmc2_1", "property": "a calculation that gave no result", "of": {"calculation": "the study of a defect", "settings": {"put": "Mn", "on": "Mg", "light": true}}, "method": {"name": "the study of a defect, for the crystal as relaxed in r²SCAN+rVV10", "program": "VASP 6.6.1"}, "notes": ["The remaining notes are on the crystal's structure and ground state.", "The gap in r²SCAN+rVV10 is typically 20 to 30% too narrow, by our tests."], "structure": {"cell": {"a": 17.955, "b": 7.447, "c": 9.773}, "sites": [["N", "8b", 0.1943, 0.0357, 0.0023], ["H", "4a", 0, 0.1958, 0.5068], ["H", "4a", 0, 0.473, 0.7565], ["H", "8b", 0.084, 0.1664, 0.7125], ["H", "8b", 0.1631, 0.2575, 0.7113], ["H", "8b", 0.1571, 0.0532, 0.5458], ["H", "8b", 0.219, 0.0207, 0.4177], ["H", "8b", 0.1677, 0.1528, 0.9777], ["H", "8b", 0.2354, 0.059, 0.0731], ["Mg", "4a", 0, 0.1984, 0.26], ["Mg", "8b", 0.085, 0.4602, 0.5432], ["S", "4a", 0, 0.1879, 0.939], ["S", "8b", 0.1725, 0.2994, 0.2694], ["O", "4a", 0, 0.0772, 0.8125], ["O", "4a", 0, 0.0707, 0.0606], ["O", "4a", 0, 0.3074, 0.4555], ["O", "4a", 0, 0.4531, 0.1753], ["O", "8b", 0.0672, 0.3026, 0.9363], ["O", "8b", 0.1136, 0.1605, 0.2592], ["O", "8b", 0.1189, 0.2325, 0.6549], ["O", "8b", 0.1605, 0.4091, 0.3931], ["O", "8b", 0.1711, 0.413, 0.1447], ["O", "8b", 0.2455, 0.209, 0.279]], "relaxed_in": "r²SCAN+rVV10", "starting_structure": "a measured one from the Crystallography Open Database"}, "ground_state": {"method": "r²SCAN+rVV10", "program": "our DFT code", "energy_above_hull_meV_per_atom": 0, "magnetic_order": "none"}, "notes_on_the_results": {"notes": ["Its levels aren't settled, since at a charge of +3 and +1 a run didn't finish or didn't settle."]}, "run_times": {"this_calculation": ["Our DFT code, r²SCAN single point, 2 runs (76 atoms): 16 s (3×3×3 k-mesh) and 31 s (72 k-points) on 16 vCPUs (AMD EPYC).", "Our DFT code, r²SCAN single point with band energies, 4 runs (76 atoms): from 21 s (3×3×3 k-mesh, bands at 10 k-points) to 41 s (3×3×3 k-mesh, bands at 34 k-points) on 16 vCPUs, summing to 2.0 min.", "Our DFT code, HSE06 single point with band energies (76 atoms, 12 k-points, bands at 1 k-point): 2.6 min on 32 vCPUs (Intel Xeon).", "Our DFT code, r²SCAN DFPT Γ-point phonons, permittivity and Born charges with their ground state (76 atoms, 3×3×3 k-mesh, further k-points of its own for the field's response): 18 min on 16 vCPUs (Intel Xeon)."]}}